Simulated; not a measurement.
{"material": "amorphous SiO₂/largely crystalline HfO₂ with an oxide layer of 75% La and 25% Ac", "family": "dipole layers between amorphous silica and largely crystalline hafnia", "design": {"dopant": "Ac", "codopant": "La", "share": 75}, "added_cations_1e14_per_cm2": {"Ac": 1.81, "La": 5.44}, "method": "Learned potentials made this structure. NEP89 quenched the two films, and PET-MAD relaxed them, and then, with every mass set to 25 u, melted the middle of the stack at 5000 K, held it at 3200 K for 4.5 ps, cooled it to 1400 K in 9 ps and then to 100 K, and relaxed it. r²SCAN at 500 eV (PAW, Γ point, dipole correction) then relaxed it for up to 12 steps, towards 0.12 eV/Å. Atoms tagged 0 stayed where the potentials put them, and those tagged 2 moved as one body. The undoped stacks' and crystalline oxides' values were calculated beforehand in the DFT code, with the same PAW files. A threshold shift is the vacuum step of a blank, which is the same stack with a layer of HfO₂, less this stack's.", "check_against_measurements": "This method missed its check: for six elements, differences between mean shifts were 0.32 V off, where 0.25 was allowed and predicting no change gives 0.44. That supports a large change's direction, and not its size. The other quantities are unchecked. No measured shift was compared for Ac.", "limits": "There is no silicon channel, gate metal or fixed charge, and the layer was put at the interface by hand. The potentials have no explicit long-range electrostatics. PET-MAD's energies favour large dipoles more than r²SCAN's do, so it probably exaggerates differences between layers. The slab's free faces can set its gap. The melt's height is fixed by an assumed volume for each oxide, which the added thickness mostly repeats.", "note": "This is one small glass. Its step scatters from glass to glass by 0.6 to 1.2 V, depending on the layer, so only the mean of many is a prediction. A state's shares are as the DFT code divides it among the atoms, and another division would give other shares.", "zero_of_the_shifts": "The blank only adds HfO₂ to HfO₂, which should shift nothing, yet its vacuum step lies 0.26 ± 0.05 V from that of the stack with no layer, for an unknown cause. So the zero of these shifts is unsure by about that much, and those from the blank were mostly more negative than the measured ones.", "threshold_shift_of_all_cells_V": {"mean": -0.598, "standard_error": 0.068, "cells": 128, "mean_from_the_stack_with_no_layer": -0.333}, "r2SCAN": {"vacuum_step_hafnia_less_silica_eV": -2.118, "slab_gap_eV": 4.049, "highest_filled_state_shares": {"O": 0.95, "Si": 0.02, "Hf": 0.01, "La": 0.02, "Ac": 0.01}, "lowest_empty_state_shares": {"O": 0.4, "Si": 0.0, "Hf": 0.6, "La": 0.0, "Ac": 0.0}, "threshold_shift_V": 0.115, "largest_force_left_eV_per_angstrom": 0.089, "dopants": {"Ac": {"effective_coordination_number": 6.97, "oxygen_bond_angstrom": 2.561, "share_of_its_oxygens_on_Si": 0.38, "share_of_its_oxygens_on_Hf": 0.56}, "La": {"effective_coordination_number": 5.6, "oxygen_bond_angstrom": 2.413, "share_of_its_oxygens_on_Si": 0.45, "share_of_its_oxygens_on_Hf": 0.61}}, "Si_O_Si_bridges": 41, "oxygens_on_one_Si": 14, "O_O_bonds": 0}, "structure_from_the_learned_potentials": {"cell_angstrom": [10.5, 10.5, 30.0], "elements": "O O Si O Si Si Si O O O O Si O O O O O O O Si O Si O Si O Si Si O O Si O Si O O O O O Si O O Si O Si Si O O Si O O O O Si Si O O O Si O Si O O O O O O O O Si O Si Si O Hf O O Hf O Hf O O Hf O Hf O O O O O Hf Hf O O Hf O O O O Hf O O Hf O O O O O O O Hf Hf O O O O Hf O Hf O Hf Hf O O Hf Hf Hf O O Hf O O Hf O Hf O O O O Hf O Hf O O O O O La O O La La O La La O O O La Ac O O O Ac O O", "tags": "01110001101101101001010101101101101111000100010111111011000110001001110122111111122221211221121121211211112212212122222112221121222221112211212111111111111111111111", "positions_angstrom": [[1.367, 3.552, 9.098], [1.548, 4.446, 11.567], [6.878, 4.842, 9.63], [4.524, 4.525, 12.882], [2.68, 0.043, 7.303], [1.785, 3.06, 7.602], [7.221, 2.867, 5.987], [3.785, 8.67, 15.886], [7.066, 9.949, 11.732], [1.906, 1.447, 7.535], [7.418, 0.355, 17.048], [3.76, 8.881, 12.349], [5.672, 4.278, 8.69], [8.756, 9.049, 15.72], [6.186, 6.162, 13.862], [3.459, 10.0, 8.649], [9.405, 4.791, 11.55], [0.466, 3.497, 6.677], [2.461, 7.602, 8.628], [2.656, 9.829, 15.785], [6.526, 1.433, 5.586], [0.333, 5.45, 11.901], [8.234, 2.994, 7.339], [8.053, 9.758, 10.493], [9.153, 5.465, 6.609], [5.936, 5.208, 12.549], [8.283, 0.078, 15.621], [6.089, 9.77, 6.82], [9.219, 0.363, 10.745], [6.258, 10.482, 13.031], [8.081, 5.749, 8.927], [10.472, 8.328, 10.734], [3.163, 2.518, 10.89], [5.876, 3.805, 6.2], [2.734, 10.203, 12.533], [8.853, 8.334, 10.604], [6.233, 5.618, 10.965], [1.746, 3.141, 10.591], [10.291, 7.312, 7.922], [7.688, 7.738, 7.397], [4.943, 3.433, 7.51], [3.111, 0.842, 15.388], [8.811, 6.591, 7.73], [9.366, 3.856, 6.457], [3.839, 0.305, 6.155], [3.946, 8.583, 10.77], [5.399, 0.698, 6.552], [0.573, 2.09, 10.944], [0.31, 5.538, 13.549], [7.191, 4.109, 12.816], [0.44, 6.768, 10.944], [0.878, 4.896, 14.97], [9.997, 1.308, 11.792], [5.242, 8.067, 8.61], [7.586, 3.506, 10.278], [10.276, 3.956, 15.755], [3.756, 8.474, 9.181], [8.5, 3.417, 5.067], [6.584, 8.789, 7.987], [8.898, 2.327, 12.41], [3.084, 7.61, 12.99], [1.533, 9.385, 7.006], [3.312, 3.668, 7.3], [7.314, 9.8, 9.036], [1.666, 9.734, 17.124], [0.505, 9.265, 9.399], [5.182, 1.82, 7.742], [1.245, 9.884, 13.149], [0.295, 0.709, 13.086], [8.296, 3.644, 11.708], [1.046, 8.33, 8.185], [0.457, 8.91, 12.152], [8.332, 9.621, 23.398], [4.834, 0.557, 24.926], [6.273, 9.355, 18.987], [1.37, 0.141, 18.993], [10.346, 9.372, 19.073], [6.467, 2.171, 17.623], [8.478, 9.459, 21.049], [4.664, 1.608, 20.948], [4.52, 5.499, 18.889], [10.079, 5.489, 23.117], [1.328, 4.37, 23.402], [3.082, 0.233, 23.114], [3.08, 5.481, 23.108], [3.122, 9.665, 19.336], [10.082, 0.238, 23.106], [6.185, 6.538, 18.545], [1.398, 5.469, 19.583], [6.582, 6.957, 24.499], [1.33, 0.555, 24.927], [4.504, 6.686, 20.695], [4.895, 0.081, 19.64], [1.327, 2.997, 24.877], [2.979, 4.018, 19.186], [1.292, 4.079, 21.252], [4.827, 2.999, 24.881], [10.238, 2.741, 20.649], [3.08, 2.955, 22.92], [9.468, 1.166, 15.806], [6.388, 2.857, 20.816], [8.329, 5.809, 24.933], [4.813, 4.113, 21.292], [8.345, 8.272, 18.298], [1.25, 6.183, 15.874], [1.346, 6.783, 21.093], [10.08, 8.212, 22.92], [6.581, 8.21, 22.916], [8.303, 10.124, 19.145], [10.082, 6.959, 24.505], [4.831, 5.808, 24.922], [4.238, 5.183, 16.953], [10.082, 2.962, 22.919], [8.677, 6.638, 20.868], [3.082, 6.954, 24.495], [3.081, 8.206, 22.912], [10.082, 1.705, 24.5], [6.583, 0.238, 23.109], [6.582, 1.703, 24.504], [3.104, 2.896, 20.876], [10.474, 3.908, 19.004], [8.332, 0.556, 24.926], [1.331, 9.62, 23.398], [3.081, 1.704, 24.505], [10.163, 7.98, 20.729], [1.545, 1.607, 20.492], [8.33, 8.251, 24.872], [3.026, 8.068, 20.762], [4.83, 8.249, 24.87], [8.333, 2.997, 24.874], [4.83, 4.366, 23.402], [6.582, 5.485, 23.11], [8.331, 4.372, 23.404], [8.081, 6.181, 16.449], [1.404, 1.801, 17.697], [7.237, 0.099, 14.368], [1.333, 8.249, 24.871], [4.832, 9.62, 23.398], [6.914, 1.253, 19.644], [10.091, 2.472, 17.192], [1.333, 5.808, 24.928], [1.311, 9.35, 21.225], [6.576, 2.959, 22.923], [6.073, 3.779, 19.014], [8.203, 3.242, 17.368], [3.622, 2.344, 13.053], [4.618, 1.402, 18.094], [10.478, 6.664, 18.868], [6.671, 8.061, 16.794], [6.571, 7.657, 20.697], [4.747, 9.33, 21.292], [7.608, 4.424, 15.201], [0.009, 7.985, 16.844], [9.665, 1.368, 19.128], [5.118, 9.301, 13.166], [8.346, 3.558, 21.004], [3.325, 2.862, 16.699], [8.355, 5.378, 18.765], [2.803, 6.725, 18.906], [5.582, 1.396, 12.83], [2.25, 4.034, 14.758], [3.69, 6.346, 14.801], [1.44, 9.357, 14.668], [5.79, 2.991, 15.998]]}, "structure_after_r2SCAN": {"cell_angstrom": [10.5, 10.5, 30.0], "elements": "O O Si O Si Si Si O O O O Si O O O O O O O Si O Si O Si O Si Si O O Si O Si O O O O O Si O O Si O Si Si O O Si O O O O Si Si O O O Si O Si O O O O O O O O Si O Si Si O Hf O O Hf O Hf O O Hf O Hf O O O O O Hf Hf O O Hf O O O O Hf O O Hf O O O O O O O Hf Hf O O O O Hf O Hf O Hf Hf O O Hf Hf Hf O O Hf O O Hf O Hf O O O O Hf O Hf O O O O O La O O La La O La La O O O La Ac O O O Ac O O", "tags": "01110001101101101001010101101101101111000100010111111011000110001001110122111111122221211221121121211211112212212122222112221121222221112211212111111111111111111111", "positions_angstrom": [[1.367, 3.552, 9.098], [1.505, 4.52, 11.543], [6.864, 4.871, 9.608], [4.44, 4.686, 12.783], [2.68, 0.043, 7.303], [1.785, 3.06, 7.602], [7.221, 2.867, 5.987], [3.792, 8.892, 15.86], [7.044, 9.956, 11.72], [1.906, 1.447, 7.535], [7.274, 0.586, 16.921], [3.68, 9.029, 12.296], [5.672, 4.278, 8.69], [8.612, 9.29, 15.599], [6.133, 6.321, 13.731], [3.459, 10.0, 8.649], [9.355, 4.798, 11.558], [0.466, 3.497, 6.677], [2.461, 7.602, 8.628], [2.606, 9.997, 15.713], [6.526, 1.433, 5.586], [0.273, 5.508, 11.847], [8.234, 2.994, 7.339], [8.034, 9.779, 10.486], [9.153, 5.465, 6.609], [5.865, 5.335, 12.452], [8.142, 0.315, 15.495], [6.089, 9.77, 6.82], [9.184, 0.403, 10.706], [6.183, 10.636, 12.903], [8.081, 5.749, 8.927], [10.438, 8.353, 10.716], [3.064, 2.509, 10.909], [5.876, 3.805, 6.2], [2.632, 10.334, 12.422], [8.823, 8.359, 10.6], [6.196, 5.708, 10.88], [1.675, 3.184, 10.612], [10.291, 7.312, 7.922], [7.688, 7.738, 7.397], [4.943, 3.433, 7.51], [3.024, 1.007, 15.271], [8.811, 6.591, 7.73], [9.366, 3.856, 6.457], [3.839, 0.305, 6.155], [3.958, 8.633, 10.758], [5.399, 0.698, 6.552], [0.441, 2.219, 10.978], [0.232, 5.727, 13.471], [7.088, 4.204, 12.744], [0.385, 6.791, 10.862], [0.779, 5.102, 14.891], [9.895, 1.364, 11.784], [5.242, 8.067, 8.61], [7.544, 3.531, 10.256], [10.147, 4.172, 15.633], [3.756, 8.474, 9.181], [8.5, 3.417, 5.067], [6.584, 8.789, 7.987], [8.757, 2.339, 12.409], [2.964, 7.787, 12.95], [1.533, 9.385, 7.006], [3.312, 3.668, 7.3], [7.314, 9.8, 9.036], [1.568, 9.934, 17.014], [0.505, 9.265, 9.399], [5.182, 1.82, 7.742], [1.181, 9.951, 13.085], [0.182, 0.735, 13.061], [8.219, 3.675, 11.695], [1.046, 8.33, 8.185], [0.4, 8.922, 12.142], [8.123, 9.868, 23.209], [4.625, 0.804, 24.736], [6.066, 9.613, 18.79], [1.175, 0.361, 18.847], [10.145, 9.617, 18.869], [6.302, 2.406, 17.438], [8.28, 9.724, 20.89], [4.457, 1.858, 20.771], [4.346, 5.692, 18.793], [9.87, 5.736, 22.928], [1.118, 4.617, 23.213], [2.873, 0.48, 22.924], [2.871, 5.727, 22.918], [2.935, 9.9, 19.199], [9.873, 0.485, 22.916], [5.946, 6.79, 18.377], [1.201, 5.714, 19.418], [6.372, 7.203, 24.31], [1.12, 0.802, 24.737], [4.322, 6.935, 20.575], [4.693, 0.323, 19.471], [1.118, 3.244, 24.687], [2.761, 4.224, 19.013], [1.09, 4.331, 21.079], [4.617, 3.246, 24.691], [10.033, 2.986, 20.465], [2.87, 3.202, 22.731], [9.303, 1.422, 15.653], [6.19, 3.093, 20.627], [8.119, 6.056, 24.743], [4.601, 4.368, 21.084], [8.137, 8.479, 18.216], [1.128, 6.386, 15.803], [1.142, 7.031, 20.933], [9.871, 8.459, 22.73], [6.371, 8.457, 22.726], [8.114, 10.371, 18.97], [9.872, 7.206, 24.315], [4.622, 6.054, 24.732], [4.06, 5.334, 16.872], [9.873, 3.209, 22.729], [8.475, 6.897, 20.736], [2.872, 7.201, 24.306], [2.872, 8.453, 22.722], [9.873, 1.952, 24.311], [6.373, 0.484, 22.919], [6.372, 1.95, 24.314], [2.89, 3.121, 20.698], [10.285, 4.144, 18.828], [8.123, 0.802, 24.737], [1.122, 9.867, 23.208], [2.872, 1.95, 24.315], [9.95, 8.22, 20.535], [1.34, 1.853, 20.327], [8.121, 8.498, 24.683], [2.835, 8.288, 20.583], [4.621, 8.495, 24.68], [8.124, 3.244, 24.685], [4.621, 4.612, 23.212], [6.372, 5.732, 22.921], [8.122, 4.619, 23.215], [7.912, 6.458, 16.29], [1.214, 2.013, 17.552], [7.078, 0.331, 14.276], [1.124, 8.496, 24.681], [4.623, 9.866, 23.208], [6.729, 1.485, 19.497], [9.915, 2.709, 17.058], [1.124, 6.055, 24.738], [1.094, 9.602, 21.034], [6.367, 3.205, 22.734], [5.881, 4.01, 18.839], [8.029, 3.48, 17.228], [3.633, 2.46, 13.033], [4.456, 1.632, 17.932], [10.292, 6.916, 18.718], [6.451, 8.341, 16.64], [6.382, 7.936, 20.501], [4.56, 9.578, 21.123], [7.526, 4.672, 15.065], [-0.145, 8.21, 16.667], [9.472, 1.603, 18.992], [5.009, 9.509, 13.118], [8.141, 3.812, 20.827], [3.139, 3.076, 16.599], [8.151, 5.643, 18.603], [2.631, 6.945, 18.785], [5.577, 1.554, 12.558], [2.146, 4.236, 14.681], [3.644, 6.488, 14.702], [1.413, 9.454, 14.61], [5.644, 3.188, 15.808]]}, "run_times": ["melt and quench of 2 cells with the learned potential PET-MAD, 64 runs (164 atoms): 1,995 to 6,386 s each on 4 vCPUs (AMD EPYC, Intel Xeon).", "r²SCAN relaxation, 128 runs (164 atoms): 280 to 3,078 s each on 16 vCPUs (AMD EPYC, Intel Xeon).", "HSE06 single point, 4 runs (164 atoms): 790 to 1,304 s each on 16 vCPUs (AMD EPYC, Intel Xeon)."]}